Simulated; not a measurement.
{"formula": "CuFeO(PO4)", "space_group": "Pnma", "property": "vacancy", "of": {"defect": "P vacancy", "charge": 0}, "method": {"name": "r²SCAN+U (U = 2.5 eV on Fe) supercell, relaxed in a fixed cell", "program": "dft", "known_error": ""}, "notes": ["It is in an antiferromagnetic supercell of 128 atoms that repeats every 10.4 Å.", "No start put an electron or a hole on a chosen atom, so a lower state in which one is trapped may have been missed.", "In the compound the chemical potential of P is at most its element's, and wherever it is lower, the vacancy costs less by as much.", "Only the neutral defect was calculated, though in a crystal with a gap a charged one may cost less.", "The remaining notes are on the crystal's structure and ground state.", "r²SCAN+U can choose the wrong magnetic order, or give one to a crystal that really has none."], "caution": "The crystal's structure or ground state is in some doubt; see the notes after the results.", "values": {"formation_energy_with_its_atom_put_in_its_element_eV": 12.51, "the_same_with_no_atom_moved_eV": 15.69, "element_as": "black P (space group Cmce; measured enthalpies usually start from red P or else from white P, which lies higher)", "change_of_net_moment_muB": 1.0}, "structure": {"cell": {"a": 7.584, "b": 6.407, "c": 7.144}, "sites": [["Cu", "4a", 0, 0, 0], ["Fe", "4c", 0.1757, 0.25, 0.287], ["P", "4c", 0.3921, 0.25, 0.8691], ["O", "4c", 0.0687, 0.25, 0.5313], ["O", "4c", 0.2364, 0.25, 0.0042], ["O", "4c", 0.4152, 0.25, 0.3699], ["O", "8d", 0.1236, 0.5564, 0.2399]], "relaxed_in": "r²SCAN+U (U = 2.5 eV on Fe)", "starting_structure": "a measured one from the Crystallography Open Database"}, "ground_state": {"method": "r²SCAN+U", "program": "dft", "energy_above_hull_meV_per_atom": 0, "magnetic_order": "antiferromagnetic"}, "notes_on_the_results": {"notes": ["A magnetic order or a slight distortion makes its P atoms unlike, and this is the cheapest that was calculated.", "Relaxing moves the nearest atoms: 4 O by between 0.25 Å inwards and 0.26 Å outwards. That counts only the distance from the site, and the whole move is up to 0.69 Å. The distances that shorten by 0.4 Å or more, to under 3.6 Å, are 1 O–O from 2.53 to 1.28 Å, 1 Fe–O from 3.65 to 2.96 Å, 1 Fe–O from 3.75 to 3.08 Å and 2 O–O from 3.98 to 3.43 Å.", "The crystal's gap in r²SCAN+U is 1.46 eV, and the vacancy leaves 1.0 electrons in it, about 0.3 eV above the valence band, and 3.0 empty states in it, about 1.0 eV above the valence band. Further empty levels lie down to about 0.3 eV under the conduction band, and further filled levels lie up to about 0.1 eV above the valence band.", "A learned potential (PET-OMat) gave DFT its first guesses. It also pushed the atoms around this vacancy to look for other minima, and the lowest that it reached in that way led DFT to the form that counts. Such a search can miss a still lower one. 19 further starting structures for DFT had a new bond or two between the vacancy's anions, or one anion moved into the empty site. Those gave no clearly lower form. Also relaxed: another P from a pushed guess, at the same energy (its largest move is O's 0.70 Å, its shortest new contact is O–O at 1.29 Å and its highest filled level lies about 0.3 eV above the valence band); another P from a starting structure with an anion in the empty site, 0.02 eV higher (its largest move is O's 1.38 Å, its shortest new contact is O–O at 1.38 Å and its highest filled level lies about 0.6 eV above the valence band); P from a starting structure with bonded anions, 0.04 eV higher (its largest move is O's 1.38 Å, its shortest new contact is O–O at 1.38 Å and its highest filled level lies about 0.6 eV above the valence band); another P from a starting structure with an anion in the empty site, 0.10 eV higher; P from a starting structure with an anion in the empty site, 0.20 eV higher; another P from a starting structure with bonded anions, 0.44 eV higher; another P from a starting structure with an anion in the empty site, 0.56 eV higher; another P from a starting structure with bonded anions, 0.61 eV higher; P from a starting structure with bonded anions, 0.61 eV higher; another P from a starting structure with bonded anions, 0.66 eV higher; another P from a starting structure with bonded anions, 0.69 eV higher; P from a starting structure with bonded anions, 0.70 eV higher; and 8 more.", "The remaining notes are on the crystal's structure and ground state.", "In its magnetic order, a distortion shifts atoms by up to 0.02 Å, which is averaged out in the structure that is given.", "The crystal has moments on Cu, which has no U, and in our tests on such compounds the gap in r²SCAN+U was typically a third of HSE06's."]}, "run_times": {"this_property": ["The learned potential PET-OMat, relaxations of a supercell with a vacancy (127 atoms, 2 defect positions): 2.6 min on 16 vCPUs (Intel Xeon).", "r²SCAN+U relaxation in a fixed cell, 24 runs (4 k-points, spin-polarised): from 2.1 min (127 atoms, 13 steps) to 15 min (127 atoms, 22 steps) on 16 vCPUs, summing to 2.6 h.", "r²SCAN+U single point, 9 runs (spin-polarised): from 39 s (64 atoms, 8 k-points) to 7.1 min (127 atoms, 18 k-points) on 16 vCPUs, summing to 33 min.", "Together these used 51 vCPU-hours.", "Its runs, timed or not, include those on the perfect crystal, but not any shared ones behind its element's energy."]}}